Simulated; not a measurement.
{"formula": "K3WO(SH)S3", "space_group": "Pmn2_1", "property": "effective masses", "method": {"name": "r²SCAN+rVV10 without spin–orbit coupling or phonons, as the bare bands' conductivity masses, averaged over each edge's carriers at 300 K", "program": "The DFT code and BoltzTraP2 26.3.1", "known_error": "We have no test on bands as narrow as its holes', whose masses depend strongly on the functional, and whose real carriers often hop as small polarons, while in our tests the electrons' masses of 12 semiconductors were 8% off HSE06's."}, "notes": ["A carrier's mass is the harmonic mean over directions.", "The distance to the next band is the least at one k-point, among the states within 0.1 eV of the edge.", "Spin–orbit coupling on its heavy atoms can change the masses markedly.", "Coordinates of k are in the reciprocal axes of the conventional cell.", "The remaining notes are on the crystal's structure and ground state.", "The gap in r²SCAN+rVV10 is typically 20 to 30% too narrow, by our tests."], "structure": {"cell": {"a": 9.514, "b": 6.338, "c": 8.037}, "sites": [["K", "2a", 0, -0.0006, 0], ["K", "4b", 0.2285, 0.6079, 0.2557], ["W", "2a", 0, 0.9968, 0.51], ["O", "2a", 0, 0.8681, 0.3176], ["H", "2a", 0, 0.5911, 0.8243], ["S", "2a", 0, 0.3424, 0.4767], ["S", "2a", 0, 0.4964, 0.9744], ["S", "4b", 0.1888, 0.8999, 0.6507]], "relaxed_in": "r²SCAN+rVV10", "starting_structure": "a calculated one from the Materials Project"}, "values": {"electron_mass_mₑ": 2.6, "electron_masses_by_direction_mₑ": {"along b": 1.7, "along c": 2.9, "along a": 4.9}, "electron_density_of_states_mass_mₑ": 2.8, "effective_density_of_conduction_states_at_300_K_per_cm3": 1.2e+20, "conduction_bottom_at": "zone-boundary point k = (0, 0.5, 0)", "distance_to_the_next_conduction_band_eV": 0.01, "hole_mass_mₑ": 5.7, "hole_masses_by_direction_mₑ": {"along a": 3.6, "along c": 5.8, "along b": 13}, "hole_density_of_states_mass_mₑ": 6.8, "effective_density_of_valence_states_at_300_K_per_cm3": 4.4e+20, "valence_top_at": "zone-boundary point k = (0, 0.5, 0)", "distance_to_the_next_valence_band_eV": 0.0}, "ground_state": {"method": "r²SCAN+rVV10", "program": "dft", "energy_above_hull_meV_per_atom": 0, "magnetic_order": "none"}, "run_times": {"this_property": ["r²SCAN+rVV10 single point with band energies, 5 runs (20 atoms, 24 k-points): from 13 s (bands at 30 k-points) to 56 s (bands at 320 k-points) on 16 vCPUs (AMD EPYC), summing to 3.2 min.", "BoltzTraP2, band interpolation and Boltzmann transport (20 atoms, 10 bands, 370 irreducible k-points): 5 s on 4 vCPUs (AMD EPYC).", "Together these used 51 vCPU-minutes."]}}